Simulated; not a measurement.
{"property": "binding energies and charge levels of a defect pair", "host": "zinc-blende InP", "formula": "InP", "space_group": "F-43m", "defect": "N on a site of P next to Si on a site of In", "symbol": "N_P–Si_In", "method": "The defects' values and the gaps are calculated by DFT, and not measured. The main ones are the hybrid HSE06's, with r²SCAN's beside them where those were obtained. The program is the DFT code, a plane-wave PAW code, at 420 eV, with one mean-value k-point in each supercell. In every functional the cell is held at r²SCAN's lattice, and the host's sites and the distances between them are r²SCAN's. At each charge r²SCAN relaxed many starts in the small cell (sites, bonds made or broken, spins and random moves), and the best of those in the main cell. HSE06 then relaxed the best few at the charges that might be stable, with further starts where a carrier might settle on one atom. In the main cell the lowest states' energies add r²SCAN's change from that k-point to a 2×2×2 mesh. Charged cells have Kumagai and Oba's correction (Phys. Rev. B 89, 195205), by our own code, with the static permittivity. Band edges are the perfect crystal's in the same functional, a hybrid's from a coarse mesh plus r²SCAN's change to a fine one, and they aren't shifted to the measured gap. As a check of the size, r²SCAN's lowest structures were relaxed again in the large cell. There is no spin–orbit coupling, dispersion term or vibrational energy. Each run's spin is collinear and fixed. Open shells with no net spin were tried only on dangling bonds in a covalent crystal, or where some moments had turned over by themselves. Holes on separate anions were mostly tried only with parallel spins, so their net spin is undecided.", "known_error": "Against 60 measured levels of pairs, most of them in Si and none a deep one in an oxide, this method's HSE06 missed by 0.09 eV on average and by at most 0.42, so close levels or spins may be in the wrong order, and 14 of the 60 came out metastable or at or beyond a band's edge. Against 18 measured binding energies HSE06 missed by 0.21 eV on average and by at most 0.74, nearly always binding too strongly. Other functionals' values weren't checked against measurements. Levels in wide-gap oxides and nitrides are probably less sure, since they move with the share of exact exchange. The large cell moved about 95% of r²SCAN's levels and bindings by 0.09 eV or less, though it tends to move a layered host's further. Searching 61 defects again, with three times the random moves, found a lower state in HSE06 for 5 of them, by 0.2 to 0.5 eV, and at 7 of 183 stable charges.", "definitions": "The two parts are nearest neighbours of their kinds of site, and an interstitial lies beside its partner or on an atom beside it. A binding energy is the separate parts' energy less the pair's, so it's positive where they attract. At a fixed charge the parts share it in the cheapest way that their counted states allow, which may leave a hole (h⁺) or an electron (e⁻) to the crystal. At a given Fermi level each has its own stable charge, and electrons come and go at that level. A neutral defect is the lowest of its neutral state and its charged ones with their carriers given to the crystal, at the band's edge or self-trapped. Each charge has the lowest sites, shape and spin that were found for it, so a level may join states on unlike sites. Levels are thermodynamic. Stable charges, structures and unlabelled values are HSE06's. A level at or just beyond an edge is of a localised state, and may lie inside the real gap, above all where HSE06's is too narrow. Another functional's values are for the same charges, from its own valence band, and may lie outside its own gap. They're left out where no such state was obtained in it, or its lowest isn't counted. A state isn't counted if a carrier has over 30% of its weight spread on the far half of the atoms, so shallow, hydrogen-like levels are missing, and such a donor or acceptor shows as charged across the gap. Nor is one in which the host breaks down at an extreme charge, by joining its anions with more holes than the parts bring or by further atoms leaving their sites, though most that have a milder charge's shape do count, as do most pairs with v_O at +2. Such states weren't searched in full. A state's energy is its cell's less the perfect cell's, with its electrons exchanged at the valence band's top and no reservoir for its atoms. Its nearest atoms are in Å from its middle. An atom's moment is the spin in its share of the cell, which can be a neighbour's dangling bond's. A small v is a vacancy.", "notes_with_values_in_HSE06_unless_they_name_another_method": [], "band_gap_eV": {"HSE06": 1.35, "r2SCAN": 1.03}, "binding_energies": {"at_fixed_charge": [{"reaction": "N_P(0) + Si_In(+1) → N_P–Si_In(+1)", "binding_eV": {"HSE06": -0.02, "r2SCAN": -0.02, "r2SCAN_in_the_large_cell": -0.01}}], "by_fermi_level_in_HSE06": [{"fermi_level": "the valence band's top", "reaction": "N_P(0) + Si_In(+1) → N_P–Si_In(+1)", "binding_eV": {"HSE06": -0.02}}, {"fermi_level": "mid-gap", "reaction": "N_P(0) + Si_In(+1) → N_P–Si_In(+1)", "binding_eV": {"HSE06": -0.02}}, {"fermi_level": "the conduction band's bottom", "reaction": "N_P(0) + Si_In(+1) → N_P–Si_In(+1)", "binding_eV": {"HSE06": -0.02}}], "between_neutral_defects_in_HSE06": {"binding_eV": {"HSE06": -0.02}, "with_their_carriers_in_the_crystal": ["N_P–Si_In(+1)", "Si_In(+1)"]}, "further_apart_in_r2SCAN": {"charge": 1, "about": "Some pairings beyond nearest neighbours, on the nearest pair's kinds of site, each relaxed once at its spin, with no search. A negative energy means that it's bound more strongly.", "pairings": [{"sites_apart_Å": 4.9, "energy_above_the_nearest_pair_eV": {"r2SCAN": -0.09}}]}}, "stable_charges_in_HSE06": [1], "charge_transition_levels": [], "levels_at_or_just_beyond_an_edge_in_HSE06": [{"transition": "(+1/0)", "above_valence_band_eV": {"HSE06": 1.41, "r2SCAN": 1.1, "r2SCAN_in_the_large_cell": 1.09}, "below_conduction_band_in_HSE06_eV": -0.06}], "parts_alone": {"N_P": {"stable_charges_in_HSE06": [0], "charge_transition_levels": []}, "Si_In": {"stable_charges_in_HSE06": [1], "charge_transition_levels": []}}, "states": [{"method": "HSE06, with r²SCAN's change to the finer mesh in its energy", "charge": 1, "stable_for_fermi_levels_eV": [0.0, 1.35], "net_spin_μB": 0, "structure": "One N lies 0.39 Å from a 4-fold site of P, with 1 Si at 1.79 Å and 3 In at 2.40 Å. One Si lies 0.38 Å from a 4-fold site of In, with 1 N at 1.79 Å and 3 P at 2.36 Å. Those two atoms are 1.79 Å apart.", "energy_eV": {"HSE06": 5339.216}, "of_which_Kumagai_Oba_correction_eV": 0.032, "nearest_atoms": ["N -0.52 0.52 -0.52", "Si 0.52 -0.52 0.52", "P 1.98 -1.98 -0.62", "P -0.62 -1.98 1.98", "P 1.98 0.62 1.98", "In -2.00 -0.65 -2.00", "In 0.65 2.00 -2.00", "In -2.00 2.00 0.65"]}, {"method": "HSE06, with r²SCAN's change to the finer mesh in its energy", "charge": 0, "stable_for_fermi_levels_eV": null, "net_spin_μB": 1, "structure": "One Si lies 0.32 Å from a 4-fold site of In, with 1 N at 1.79 Å and 3 P at 2.36 Å. One N lies 0.46 Å from a 4-fold site of P, with 1 Si at 1.79 Å and 3 In at 2.36 to 2.38 Å. Those two atoms are 1.79 Å apart. Its largest moments, in μB, are 0.10 on In and 0.10 on In.", "energy_eV": {"HSE06": 5340.623}, "of_which_Kumagai_Oba_correction_eV": 0}, {"method": "HSE06, with r²SCAN's change to the finer mesh in its energy", "charge": -1, "stable_for_fermi_levels_eV": null, "net_spin_μB": 0, "structure": "One Si lies on a 4-fold site of In, with 1 N at 1.69 Å and 3 P at 2.31 to 2.41 Å. One N lies 0.85 Å from a 4-fold site of P, with 1 Si at 1.69 Å and 2 In at 2.17 to 2.35 Å. Those two atoms are 1.69 Å apart. Of the host's other atoms, these have drawn together: In–In from 4.18 to 2.99 Å.", "energy_eV": {"HSE06": 5342.179}, "of_which_Kumagai_Oba_correction_eV": 0.134}], "search": {"charges_tried": [-3, -2, -1, 0, 1, 2, 3], "r2SCAN_relaxations_in_the_small_cell": 348, "r2SCAN_relaxations_in_the_main_cell": 28, "HSE06_relaxations": 8}, "host_crystal": {"lattice": "relaxed in r²SCAN", "primitive_cell_Å": ["2.9536 -2.9536 0.0000", "-2.9536 0.0000 -2.9536", "2.9536 2.9536 0.0000"], "atoms_Å": ["In 0.0000 0.0000 0.0000", "P 1.4768 -1.4768 -1.4768"], "static_permittivity_in_r2SCAN_xx_yy_zz": [12.7, 12.7, 12.7], "supercells": {"small": {"atoms": 64, "nearest_image_Å": 11.8}, "main": {"atoms": 216, "nearest_image_Å": 17.7, "matrix": [[-3, -6, -3], [-3, 0, 3], [-3, 0, -3]], "k_point": [0.23, -0.23, -0.25]}, "large": {"atoms": 512, "nearest_image_Å": 23.6}}}, "run_times": ["search of many r²SCAN relaxations, four at a time, in the small cell, 10 runs (64 atoms): 934 to 1,827 s each on 16 vCPUs (AMD EPYC).", "r²SCAN relaxation, in the main cell, 30 runs: 4 to 14 s each on one H100.", "HSE06 band edges, in the primitive cell (2 atoms): 10 s on 32 vCPUs (AMD EPYC).", "r²SCAN band edges, in the primitive cell, 2 runs (2 atoms): 5 to 24 s each on 32 vCPUs (AMD EPYC).", "HSE06 relaxation, in the main cell, 9 runs: 12 to 37 s each on one H100.", "r²SCAN single point, in the main cell on 2×2×2 k-points, 17 runs: 8 to 15 s each on one H100.", "r²SCAN single point, in the main cell, 5 runs: 4 to 6 s each on one H100.", "r²SCAN relaxation, in the large cell, 4 runs: 12 to 28 s each on one H100."]}